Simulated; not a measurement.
{"formula": "La4Bi2O9", "space_group": "P1", "property": "lattice thermal conductivity", "of": {"temperature_K": 600}, "method": {"name": "the phonons' Boltzmann equation with three-phonon, four-phonon and isotope scattering, and wave-like tunnelling between branches, on forces from r²SCAN", "program": "The DFT code, phono3py 4.13 and FourPhonon 1.3, with our own scripts for the force constants", "known_error": "In our tests near 300 K, some in PBEsol, crystals that were too anharmonic for this method or had imaginary modes came out at 0.3 to 4 times the measured value."}, "notes": ["The crystal is taken as perfectly ordered, and any mixing of its elements on one kind of site, as in a solid solution, would usually lower the conductivity, and greatly if their masses differ widely.", "An element's sites are numbered in the order in which the structure lists them.", "Wavevectors q are in the reciprocal axes of the conventional cell.", "The vibrations are calculated without spin–orbit coupling, which can shift them with such heavy atoms.", "The remaining notes are on the crystal's structure and ground state.", "With spin–orbit coupling a gap in r²SCAN is usually too narrow, so it needn't be nearer the real one than the gap without."], "caution": "Some of these results are doubtful; see the notes after them.", "structure": {"cell": {"a": 5.815, "b": 5.842, "c": 9.325, "alpha": 108.78, "beta": 93.94, "gamma": 92.45}, "sites": [["La", "1a", 0, 0, 0], ["La", "1a", 0.0092, 0.3597, 0.723], ["La", "1a", 0.0465, 0.6783, 0.3611], ["La", "1a", 0.5638, 0.4941, 0.0176], ["Bi", "1a", 0.4609, 0.8434, 0.7441], ["Bi", "1a", 0.6219, 0.0811, 0.3179], ["O", "1a", 0.1668, 0.598, 0.5796], ["O", "1a", 0.2702, 0.1703, 0.8591], ["O", "1a", 0.2928, 0.7077, 0.9003], ["O", "1a", 0.3832, 0.7468, 0.2599], ["O", "1a", 0.7608, 0.6578, 0.844], ["O", "1a", 0.7666, 0.1747, 0.8648], ["O", "1a", 0.8241, 0.8332, 0.1748], ["O", "1a", 0.837, 0.3302, 0.2028], ["O", "1a", 0.8519, 0.0498, 0.4926]], "relaxed_in": "r²SCAN", "starting_structure": "a calculated one from the Materials Project"}, "values": {"conductivity_W_per_m_K": null}, "ground_state": {"method": "r²SCAN", "program": "dft", "energy_above_hull_meV_per_atom": 96, "magnetic_order": "none"}, "notes_on_the_results": {"notes": ["The conductivity isn't settled, since at 600 K the calculated widths of its phonons are on average 12.5% of their frequencies, and we trust this perturbation theory only up to 8%. The fitted force constants give no imaginary phonon.", "The solution itself came to 0.94 W/(m K), as a mean over directions. That and the figures below may be far off, and count as no values. In our tests, crystals that were too anharmonic mostly came out at 0.4 to 0.9 times their measured conductivities, but CuI at 4 times. The force constants were fitted to the forces in 296 randomly displaced supercells, with Born charges found by perturbation theory with r²SCAN.", "By direction, the solution came to 0.94 W/(m K) along a, 1.02 along b and 0.86 along c, and its principal values are 0.81, 0.90 and 1.11. The lowest lies 35° from the normal to a and b.", "The heat capacity is 2.00 MJ/(m³ K). In displacements as large as classical thermal motion's, the cubic forces are 24% of the harmonic ones. The strongest bonds set that figure, which says little of a loosely held atom. Over all the modes, most of which carry little heat, the phonons' widths are on average 12.5% of their frequencies. Four-phonon collisions make 25% of the scattering of those that carry the heat.", "Half of the heat is carried by phonons below 29 cm⁻¹, and nine tenths below 207, in a spectrum that reaches 599. Half is carried by free paths of over 9.2 nm, in modes that hold 0.47% of the heat capacity. Half is carried by phonons that are faster than 1.8 km/s, and half by those that live longer than 4.7 ps. These medians follow whichever modes still carry the heat, so more scattering can raise them.", "By frequency, in steps of 50 cm⁻¹ from zero, the shares of the heat are 73, 10, 5, 2, 2, 2 and 2%, with 5% above 350. By branch, counted from the lowest at each wavevector, the first 6 carry 22, 37, 17, 3, 2 and 1%, and the other 39 together 19%.", "These are the 8 modes with the largest shares of the heat on this mesh of 567 wavevectors, each with its number of equivalent wavevectors, its frequency, speed and lifetime, and their joint share: branch 2 at q = (1/9, 0, 0), ×2, 12 cm⁻¹, 2.0 km/s, 31 ps, 3.1%; branch 2 at q = (0, 1/9, −1/9), ×2, 15 cm⁻¹, 2.2 km/s, 27 ps, 3.0%; branch 2 at q = (0, 0, 1/7), ×2, 12 cm⁻¹, 2.1 km/s, 36 ps, 2.8%; branch 2 at q = (1/9, 0, −1/7), ×2, 17 cm⁻¹, 2.2 km/s, 25 ps, 2.4%; branch 3 at q = (0, 0, 1/7), ×2, 22 cm⁻¹, 3.8 km/s, 8.9 ps, 2.4%; branch 3 at q = (1/9, 0, 0), ×2, 25 cm⁻¹, 3.5 km/s, 7.1 ps, 2.2%; branch 2 at q = (0, 1/9, 2/63), ×2, 16 cm⁻¹, 2.1 km/s, 18 ps, 1.9%; branch 1 at q = (0, 1/9, −1/9), ×2, 12 cm⁻¹, 1.7 km/s, 21 ps, 1.5%. The modes nearest Γ also stand for the longer waves that the mesh misses, so their shares, and those of the lowest frequencies, depend on the mesh. The four-phonon rates are sampled at random, so the lifetime and share of a mode that is scattered mostly that way can be far off.", "It would be 15% higher without four-phonon scattering, the same with one isotope of each element, and the same by relaxation times, which treat every collision as resisting the flow. Tunnelling between modes gives 57% of it, or 0.54 W/(m K), which is left out of the shares of the heat above. Our own correction for the longest sound waves, which phono3py's mesh samples poorly, gives 7% of the conductivity. In grains of 100 nm, whose walls scatter every phonon, it is 0.88 W/(m K), or 94% as much. That includes 0.54 W/(m K) of tunnelling, which was calculated again with the walls' scattering added to the modes' widths. Of the heat in those grains, tunnelling aside, half is carried below 32 cm⁻¹ and nine tenths below 250, and the lowest three branches carry 71%. With tunnelling, the conductivity within such a grain is 0.88 W/(m K) along a, 0.96 along b and 0.79 along c. Tunnelling isn't calculated again for the mean values without four-phonon scattering and with one isotope of each element, but is held at 0.54 W/(m K).", "By the fitted force constants, the lowest optical mode at Γ is 50 cm⁻¹, with 49% of its kinetic energy on Bi (38% on Bi2 and 11% on Bi1), 36% on La (17% on La3) and 15% on O; and the lowest mode of the waves that double the cell, at q = (0, 0, 1/2), is 22 cm⁻¹, moving the atoms mostly along a, with 53% of its kinetic energy on La (18% on La4 and 15% on La1), 33% on Bi (19% on Bi1 and 14% on Bi2) and 14% on O. Under 40 cm⁻¹ the fit can be off by tens of cm⁻¹, and can hide a weak instability. A mode can be low because its atoms are heavy, so these shares needn't show which atom is held most loosely.", "At 600 K its phonons are strongly damped. Heat then also shifts their frequencies, which is left out, and can change the value by a third or more.", "A separate calculation of its harmonic spectrum, by frozen waves, found no imaginary mode at its own wavevectors.", "The remaining notes are on the crystal's structure and ground state.", "The crystal's relaxation moved far from the starting structure.", "Without spin–orbit coupling, a wide gap in r²SCAN of an oxide of Bi is typically within about 10% of the measured edge of absorption."]}, "run_times": {"this_property": ["Drawing of randomly displaced supercells: 4 s on 4 vCPUs (AMD EPYC).", "r²SCAN single point, 110 runs: from 16 s (45 atoms, 3 k-points) to 42 s (60 atoms, 3 k-points) on 4 vCPUs (AMD EPYC), summing to 48 min.", "r²SCAN single point, 190 runs: from 9 s (60 atoms, 4 k-points) to 27 s (60 atoms, 9 k-points) on 16 vCPUs, summing to 47 min.", "r²SCAN DFPT permittivity and Born charges with their ground state (15 atoms, 36 k-points, further k-points of its own for the field's response): 22 s on 16 vCPUs (AMD EPYC).", "phono3py and FourPhonon, phonon Boltzmann transport with three-phonon scattering and randomly sampled four-phonon processes, after a fit of force constants to given forces (15 atoms, 567 three-phonon q-points): 20 min on 32 vCPUs (AMD EPYC).", "Together these used 26 vCPU-hours."]}}